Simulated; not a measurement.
{"material": "amorphous Al₇₃Mg₂₇ oxide", "nominal_atomic_percent": {"Al": 30.87, "Mg": 11.42, "O": 57.72}, "how_its_cells_were_made": "The learned potential PET-MAD-S 1.6 cooled 6 melts of about 97 atoms (starting temperature 3000 to 3600 K) at 65 to 80 K/ps, with its pressure corrected to DFT's, to 45% of their starting temperature, and then to 300 K in a few ps. VASP, in r²SCAN+rVV10 without spin, then relaxed each glass's atoms and volume at 0 K. Springs kept the hot anions from pairing. So fast a quench leaves more disorder than a real glass has, and the composition may really crystallise or unmix.", "cell": "Number 2 of 6. One cell's values scatter about the glass's.", "atoms_in_the_cell": {"Al": 30, "Mg": 11, "O": 56}, "structure": {"method": "A learned potential's quench, last relaxed in r²SCAN+rVV10 by our DFT code.", "cubic_cell_side_angstrom": 10.446, "positions_angstrom": {"Al": [[4.12, 0.78, 7.35], [4.72, 2.57, 4.59], [10.0, 3.69, 4.74], [6.14, 6.79, 5.41], [7.14, 8.54, 2.24], [9.39, 0.06, 7.73], [7.15, 2.55, 1.25], [6.53, 4.98, 8.27], [2.01, 7.83, 3.47], [2.95, 0.48, 3.08], [1.29, 9.89, 5.85], [6.86, 5.55, 2.31], [3.16, 7.26, 6.06], [1.96, 2.71, 0.79], [4.45, 8.32, 8.93], [1.33, 4.97, 7.06], [9.97, 9.1, 3.2], [4.1, 1.04, 10.14], [4.27, 5.65, 3.53], [3.15, 8.95, 0.92], [7.77, 1.67, 4.12], [6.77, 9.3, 7.46], [0.43, 1.29, 3.17], [9.83, 2.26, 9.97], [8.47, 10.24, 10.2], [9.61, 5.29, 9.21], [5.76, 0.32, 1.91], [8.79, 3.06, 7.31], [3.72, 3.68, 9.03], [8.36, 9.14, 5.21]], "Mg": [[5.69, 9.99, 4.8], [4.15, 5.69, 0.42], [9.96, 7.89, 7.97], [2.2, 2.38, 6.5], [1.62, 10.29, 9.0], [6.57, 1.82, 9.0], [7.48, 7.46, 9.99], [0.23, 7.77, 0.59], [1.92, 4.81, 4.23], [7.01, 4.37, 5.46], [9.85, 4.63, 1.7]], "O": [[2.24, 8.49, 5.16], [5.66, 1.8, 0.52], [4.54, 1.05, 3.62], [2.41, 3.89, 7.92], [9.16, 8.55, 9.84], [2.36, 0.5, 7.06], [5.15, 5.41, 2.04], [8.55, 9.0, 7.03], [6.81, 5.79, 4.08], [4.48, 6.84, 4.89], [2.7, 6.28, 3.07], [7.29, 7.0, 1.44], [10.17, 5.89, 0.28], [8.18, 1.87, 0.01], [3.85, 4.04, 4.14], [1.62, 0.64, 4.42], [7.59, 0.14, 8.6], [1.99, 1.84, 2.36], [0.23, 3.02, 0.82], [10.05, 0.59, 9.43], [0.48, 7.8, 2.61], [8.35, 8.51, 3.49], [5.44, 10.26, 6.76], [1.7, 8.91, 10.43], [5.76, 9.29, 2.96], [2.36, 1.48, 10.06], [7.56, 0.23, 5.0], [7.76, 4.14, 1.74], [4.04, 10.08, 9.0], [7.14, 3.32, 7.89], [6.72, 8.37, 5.67], [3.58, 7.63, 7.64], [10.09, 0.07, 2.23], [8.82, 4.12, 5.92], [2.07, 5.94, 5.86], [7.1, 1.39, 2.53], [0.13, 6.0, 7.9], [9.44, 1.54, 6.87], [4.54, 2.08, 8.68], [0.14, 4.65, 3.45], [6.19, 8.17, 8.68], [10.15, 9.41, 4.94], [6.48, 2.78, 4.64], [5.05, 4.87, 9.22], [4.13, 7.68, 0.15], [7.91, 5.77, 9.05], [2.77, 9.18, 2.66], [9.74, 3.56, 8.76], [0.48, 9.49, 7.48], [0.97, 3.66, 5.78], [3.06, 3.98, 0.25], [6.28, 5.65, 6.69], [4.09, 0.04, 1.17], [9.5, 2.19, 3.93], [7.19, 9.74, 0.9], [4.08, 2.12, 6.12]]}}, "density": {"method": "The volume that VASP's r²SCAN+rVV10 gave after the learned potential's quench.", "known_error": "It was 4% from the measured density (root mean square) in 45 oxide glasses and dense films.", "g_per_cm3": 2.87}, "thermal_conductivity": {"method": "Calculated by the harmonic theory of Allen and Feldman, in r²SCAN+rVV10 without spin, by our plane-wave PAW DFT code. That relaxed the cell's atoms again at its volume, to 0.003 eV/Å, and found its force constants by perturbation theory, at 500 eV and Γ. They were interpolated to 4×4×4 wavevectors, with the long-ranged forces of the Born charges. A mode's diffusivity sums its couplings to the others by the heat flux, and we gave that sum's delta function a Gaussian's standard deviation of 1.5 meV, which is four spacings of the lower half of the modes. The modes have Bose–Einstein statistics, and the structure is frozen at every temperature. Anharmonicity, the long free paths of sound waves, any electrons' heat and a film's interfaces are left out.", "known_error": "It usually reads low, and it failed its check on films. For about 55 bulk oxide glasses at room temperature, it gave a median 0.8 of the measured value, and 0.65 to 1.1 for eight in ten. About a quarter of those were measured as diffusivities, which we multiplied by our own heat capacities. For 19 oxide and nitride films the median was 0.8 too, but that range was 0.5 to 1.6, and it predicted the changes between one laboratory's films no better than assuming none. In–Zn and In–Ga–Zn oxides read 0.45 to 0.75, and no oxide of Hf or Zr could be checked. Other temperatures are nearly unchecked, and the cold values can be much lower still, as Si₃N₄'s was at 100 K.", "at_300_k_w_per_m_k": 1.39, "along_x_y_and_z_at_300_k_w_per_m_k": [1.39, 1.32, 1.45], "by_temperature_w_per_m_k": {"100 K": 0.572, "150 K": 0.881, "200 K": 1.11, "250 K": 1.27, "300 K": 1.39, "400 K": 1.54, "500 K": 1.62, "600 K": 1.67}}, "dielectric_response": {"method": "Perturbation theory in r²SCAN+rVV10 by our DFT code, on a shifted 2×2×2 mesh, with the ions' part from the harmonic modes at Γ. One soft mode can dominate that part in a cell.", "known_error": "These weren't themselves checked against measurements. In 356 oxide cells both constants were a median 2% above those of a method in VASP, whose static constant erred by about 25% against measured oxides. That one was 1.6 to 1.8 times too high for five of nine films with much La or Zr, and only 0.4 to 0.6 of the four highest measured constants, those of Nb₂O₅, SrTa₂O₆, LaLuO₃ and a bismuth borate.", "electronic_dielectric_constant": 2.68, "static_dielectric_constant": 7.19, "mean_born_charges_e": {"Al": 2.61, "Mg": 1.97, "O": -1.79}}, "run_times": ["r²SCAN+rVV10 relaxation, perturbation theory with a field and Allen–Feldman sums in our DFT code (97 atoms): 374 s on 16 vCPUs (AMD EPYC)."]}